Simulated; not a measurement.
{"formula": "Pd8Sb2P", "space_group": "C2/m", "property": "optical response and colour of a metal", "method": {"name": "r²SCAN", "program": "dft", "known_error": "In our tests on 21 metals, its reflectance near 633 nm missed the measured one by 4 percentage points in the median, but by 19 to 28 in copper, TiN and AuAl₂, and in an earlier test by 38 in VN."}, "notes": ["The spectrum is that of independent particles, without local fields or spin–orbit coupling. The free electrons' damping isn't calculated, but taken as 0.1 eV. The transitions between bands are smeared by 0.1 eV, and their lifetimes, which would smooth peaks and dips, are left out.", "A reflectance is a flat surface's at normal incidence, and the colour is that of its mirror reflection in daylight. They and ε are means over polarisations. The film is free-standing and has that mean ε, and the sunlight is AM1.5G. The sphere is far smaller than the wavelength, and a value for a range is a mean over photon energy.", "The lowest plasmon is taken as the first energy at which ε₁ rises through zero with an ε₂ under 2, or under 5 if that zero is sharp."], "values": {"unscreened_plasma_energy_of_free_electrons_eV": 4.24, "least_unscreened_plasma_energy_over_polarisations_eV": 2.9, "polarisation_of_plasmon_and_onset": "in the direction in which the crystal conducts best", "lowest_plasmon_eV": null, "interband_onset_eV": null, "reflectance_percent": {"450 nm": 45, "550 nm": 50, "633 nm": 54, "650 nm": 54}, "permittivity_at_633_nm": {"ε1": -2.4, "ε2": 16}, "interband_ε2": {"0.5 eV": 57, "0.75 eV": 40, "1 eV": 33, "1.25 eV": 27, "1.5 eV": 22, "2 eV": 16, "3 eV": 10, "5 eV": 7.0}, "plasmonic_quality_−ε1/ε2_at_633_nm": 0.15, "colour_CIELAB": {"L*": 76, "a*": 1, "b*": 6, "C*": 6}, "sunlight_absorbed_by_an_opaque_piece_percent": 42, "daylight_through_a_10_nm_film_percent": 31, "width_of_hyperbolic_range_eV": 0.0, "absorption_of_a_small_sphere_in_water_um2_per_um3": {"400 to 700 nm": 20, "700 to 1350 nm": 5.7}, "mean_interband_ε2_from_800_to_2500_nm": 34}, "structure": {"cell": {"a": 14.677, "b": 4.411, "c": 5.85, "beta": 110.58}, "sites": [["Pd", "4i", 0.1035, 0, 0.4027], ["Pd", "4i", 0.1462, 0, 0.9278], ["Pd", "4i", 0.3024, 0, 0.7469], ["Pd", "4i", 0.4861, 0, 0.2191], ["Sb", "4i", 0.3226, 0, 0.3146], ["P", "2a", 0, 0, 0]], "relaxed_in": "r²SCAN", "starting_structure": "a calculated one from the Alexandria database"}, "ground_state": {"method": "r²SCAN", "program": "dft", "energy_above_hull_meV_per_atom": 36, "magnetic_order": "none"}, "notes_on_the_results": {"notes": ["The free electrons' plasma energy is 4.24 eV (5.3 along b, 4.2 at 6° from c and 2.9 nearly perpendicular to the bc plane). The plasmon is given for light polarised in the direction in which the crystal conducts best. That polarisation's ε₁ first rises through zero at 1.99 eV, but with an ε₂ of 14 that is too damped to count as a plasmon. That polarisation has no plasmon up to 24 eV.", "For light polarised in the direction in which the crystal conducts best, the ε₂ of the transitions between bands is already over 1 at 0.3 eV, the lowest energy that is looked at, so no onset is given.", "At 633 nm, by axis, ε is −6.6 + 14i at 16° from c, −0.54 + 20i at 36° from a and −0.17 + 14i along b. Depending on the polarisation, the reflectance runs from 48 to 59%, a contrast of 11 points.", "The absorption of a small sphere of it in water has no strong, clear peak between 0.5 and 5 eV, but rises to 61 μm² per μm³ by 5 eV. The sphere's plasmon needs ε₁ near −3.5 and a small ε₂.", "From 4.57 eV to 5.78 eV, ε₁ is negative for one polarisation and positive for another, and that is the widest of several such stretches. But to count as hyperbolic it has to be larger in size than ε₂ in both, and no such range is 0.05 eV wide. Within that stretch it comes nearest at 5.08 eV, where ε is −0.42 + 6.9i along b and 0.41 + 7.1i at 35° from a."]}, "run_times": {"this_property": ["r²SCAN single point with independent-particle optics (11 atoms, 360 k-points, 180-point k-mesh for the optics, 185 bands, k·p interpolation between the k-points): 68 s on 16 vCPUs (AMD EPYC)."]}}